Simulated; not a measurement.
{"formula": "La2NiRh3Ge4", "space_group": "P-4m2", "property": "relaxed structure and formation energy", "method": {"name": "r²SCAN", "program": "dft", "known_error": "On magnetic metals in our tests, it missed measured formation enthalpies by 0.08 eV per atom and volumes by 2% on average. Its competing phases and elements may have used any of our builds. Put on one zero, their energies agreed within 0.13 meV per atom in nine of ten, but about one magnetic run in fifty ended in another state."}, "notes": ["A learned potential took the relaxation's first steps, and DFT finished it. No distortion of lower symmetry was looked for, except any that an order of spins or orbitals brings, so the crystal may be unstable against one.", "The hull is built from a list of measured and predicted phases of these elements, in the same method. Most of those were relaxed by a learned potential and then loosely by DFT, which in a few left the potential's cell as it was.", "In our tests the cohesive energies of 22 transition metals missed by 0.4 eV per atom on average, and a compound carries its elements' errors in proportion.", "The states at the Fermi level are averaged over about 0.1 eV.", "A label such as Rh1 counts that element's sites, in the structure's order.", "The formation energy is relative to double hcp La, ferromagnetic fcc Ni, fcc Rh and diamond Ge.", "Our list of phases has no other structure of this formula, so none was compared."], "caution": "Some of these results are doubtful; see the notes after them.", "values": {"formation_energy_eV_per_atom": -0.845, "energy_above_hull_meV_per_atom": 71, "cohesive_energy_eV_per_atom": 5.28, "band_gap_eV": 0.0, "states_at_fermi_level_per_eV_per_atom": 0.6, "unenhanced_sommerfeld_coefficient_mJ_per_K2_per_mol_of_atoms": 1.42, "density_g_per_cm3": 8.45, "volume_Å3_per_atom": 18.39, "magnetic_order": "antiferromagnetic", "kind_of_order_is_decided_in_this_method": false, "net_moment_μB_per_formula_unit": 0.0, "dimensions_of_bonding": 3, "is_polar": false, "nearest_neighbours_Å": {"Ni–Ge": 2.48, "Rh–Ge": 2.48, "La–Rh": 3.27}, "neighbours": {"La": "6 Rh (4 at 3.27 and 2 at 3.30 Å), 8 Ge (4 at 3.28 and 4 at 3.29 Å) and 2 Ni at 3.30 Å [1 more Ge at 3.74 Å]", "Ni": "4 Ge at 2.48 Å, 4 Rh at 3.04 Å and 4 La at 3.30 Å", "Rh1": "4 Ge at 2.48 Å, 4 Ni at 3.04 Å and 4 La at 3.30 Å", "Rh2": "5 Ge (1 at 2.48 and 4 at 2.49 Å) and 4 La at 3.27 Å", "Ge1 and Ge2": "4 Rh at 2.49 Å, 4 Ge at 3.04 Å and 4 La at 3.28 Å", "Ge3": "2 Ni at 2.48 Å, 3 Rh at 2.48 Å and 4 La at 3.29 Å [1 more La at 3.74 Å]"}, "shortest_distances_of_other_pairs_Å": {"Rh–Rh": 3.95}, "lowest_mixture_of_other_formulas": [{"formula": "LaRh2Ge2", "space_group": "I4/mmm", "share_of_atoms": 0.5, "formation_energy_eV_per_atom": -0.967, "structure_is_from": "the Materials Project"}, {"formula": "LaNiRhGe2", "space_group": "P4/nmm", "share_of_atoms": 0.5, "formation_energy_eV_per_atom": -0.864, "structure_is_by_analogy": true}], "energy_above_that_mixture_meV_per_atom": 71}, "structure": {"cell": {"a": 4.299, "c": 9.954}, "sites": [["La", "2g", 0, 0.5, 0.2516], ["Ni", "1a", 0, 0, 0], ["Rh", "1b", 0.5, 0.5, 0], ["Rh", "2g", 0, 0.5, 0.6269], ["Ge", "1c", 0.5, 0.5, 0.5], ["Ge", "1d", 0, 0, 0.5], ["Ge", "2g", 0, 0.5, 0.876]], "relaxed_in": "r²SCAN", "before_relaxation": {"source": "a calculated one from the Alexandria database", "space_group": "P-4m2", "cell": {"a": 4.353, "c": 9.906}, "sites": [["La", "2g", 0, 0.5, 0.2514], ["Ni", "1a", 0, 0, 0], ["Rh", "1b", 0.5, 0.5, 0], ["Rh", "2g", 0, 0.5, 0.6276], ["Ge", "1c", 0.5, 0.5, 0.5], ["Ge", "1d", 0, 0, 0.5], ["Ge", "2g", 0, 0.5, 0.8787]]}}, "notes_on_the_results": {"notes": ["The magnetic order is undecided, since the lowest states are too close to rank with confidence. DFT often gives a metal weak moments that the real one lacks, so this one's may not be real."]}, "run_times": {"relaxation_and_ground_state": ["The learned potential PET-OMat, first guess at the structure, which DFT may not use (10 atoms): 8 s on 4 vCPUs (Intel Xeon).", "r²SCAN single point, 10 runs (10 atoms): from 10 s (192 k-points, light settings) to 25 s (486 k-points) on 4 vCPUs (AMD EPYC), summing to 3.0 min.", "r²SCAN single point, 11 runs (spin-polarised): from 13 s (10 atoms, 486 k-points) to 55 s (40 atoms, 50 k-points, light settings) on 16 vCPUs (AMD EPYC), summing to 5.8 min.", "r²SCAN relaxation (10 atoms, 196 k-points, 5 steps): 26 s on 4 vCPUs (AMD EPYC).", "r²SCAN relaxation, 2 runs (10 atoms, spin-polarised, 4 steps): 15 s (196 k-points) and 38 s (486 k-points) on 16 vCPUs (AMD EPYC).", "r²SCAN single point with band energies (20 atoms, 256 k-points, bands at 77 k-points, spin-polarised): 66 s on 16 vCPUs (AMD EPYC).", "Together these used 2.3 vCPU-hours."]}}